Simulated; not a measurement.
{"formula": "C10H12ClNO2", "space_group": "P-1", "property": "Bader charges", "method": {"name": "r²SCAN+rVV10, with Bader's analysis of the density", "program": "our DFT code", "known_error": "In our tests on over 100 crystals, our DFT code's and VASP's mean charges of an element differed by 0.01 e in the median, and by about 0.3 e at most, in perchlorates, where our DFT code's match a calculation with all the electrons."}, "notes": ["Sites are numbered by element in the order of the structure's list, and are given only where an element's atoms differ by 0.05 e or more.", "A Bader charge is not an oxidation state: in a salt it's usually smaller, and in an alloy it also counts how the atoms share the space.", "Our own script averages the atoms' charges, and gives any maximum of the density on a bond between two like atoms of a non-metal or metalloid to those atoms.", "The remaining notes are on the crystal's structure and ground state.", "In a crystal of molecules, the gap in r²SCAN+rVV10 was typically 35 to 45% narrower than by G₀W₀ in our tests."], "structure": {"cell": {"a": 5.216, "b": 7.132, "c": 13.831, "alpha": 78.28, "beta": 89.35, "gamma": 74.32}, "sites": [["C", "2i", 0.0183, 0.4764, 0.1803], ["C", "2i", 0.0188, 0.6309, 0.6432], ["C", "2i", 0.016, 0.9599, 0.8751], ["C", "2i", 0.0425, 0.7637, 0.4654], ["C", "2i", 0.1298, 0.3662, 0.2714], ["C", "2i", 0.1432, 0.0971, 0.6172], ["C", "2i", 0.1885, 0.954, 0.7876], ["C", "2i", 0.2459, 0.4092, 0.827], ["C", "2i", 0.2831, 0.5108, 0.6522], ["C", "2i", 0.3959, 0.4004, 0.7438], ["H", "2i", 0.0396, 0.8925, 0.1075], ["H", "2i", 0.1243, 0.6216, 0.4425], ["H", "2i", 0.1344, 0.4719, 0.1149], ["H", "2i", 0.1649, 0.0809, 0.1389], ["H", "2i", 0.1237, 0.8535, 0.9394], ["H", "2i", 0.2123, 0.8252, 0.4727], ["H", "2i", 0.282, 0.1614, 0.4459], ["H", "2i", 0.2532, 0.8058, 0.771], ["H", "2i", 0.3338, 0.274, 0.2782], ["H", "2i", 0.3632, 1.0067, 0.7967], ["H", "2i", 0.4035, 0.5048, 0.5879], ["H", "2i", 0.3992, 0.6901, 0.2501], ["O", "2i", 0.0272, 0.0875, 0.7029], ["O", "2i", 0.3698, 0.0039, 0.6059], ["N", "2i", 0.1007, 0.2595, 0.4459], ["Cl", "2i", 0.389, 0.2756, 0.9426]], "relaxed_in": "r²SCAN+rVV10", "starting_structure": "a measured one from the Crystallography Open Database"}, "values": {"mean_charges_e": {"C": 0.29, "H": 0.09, "O": -1.2, "N": -1.3, "Cl": -0.28}, "charges_of_unlike_sites_e": {"C1": 0.0, "C2": 0.45, "C3": 0.0, "C4": 0.39, "C5": -0.02, "C6": 1.68, "C7": 0.41, "C8": 0.02, "C9": -0.04, "C10": 0.0, "H1": 0.03, "H2": 0.07, "H3": 0.08, "H4": 0.02, "H5": 0.03, "H6": 0.07, "H7": 0.48, "H8": 0.06, "H9": 0.08, "H10": 0.05, "H11": 0.04, "H12": 0.09, "O1": -1.15, "O2": -1.25}, "mean_basin_volumes_Å3": {"C": 9.0, "H": 6.1, "O": 15.7, "N": 13.5, "Cl": 31.6}}, "ground_state": {"method": "r²SCAN+rVV10", "program": "our DFT code", "energy_above_hull_meV_per_atom": 218, "magnetic_order": "none"}, "notes_on_the_results": {"notes": ["The remaining notes are on the crystal's structure and ground state.", "Its volume ends 9% smaller than in the measured structure from which it began. The calculation leaves out thermal and zero-point expansion."]}, "run_times": {"this_property": ["Our DFT code, r²SCAN+rVV10 single point with Bader charges (52 atoms, 100 k-points): 37 s on 16 vCPUs (AMD EPYC)."]}}